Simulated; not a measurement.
{"formula": "La2MgAu3Zn4", "space_group": "P-4m2", "property": "relaxed structure and formation energy", "method": {"name": "r²SCAN", "program": "our DFT code", "known_error": "On alloys and other crystals with few anions or none in our tests, it missed measured formation enthalpies by 0.05 eV per atom and volumes by 1.5% on average. Its competing phases and elements may have used any of our builds. Put on one zero, their energies agreed within 0.13 meV per atom in nine of ten, but about one magnetic run in fifty ended in another state."}, "notes": ["A learned potential took the relaxation's first steps, and DFT finished it. No distortion of lower symmetry was looked for, except any that an order of spins or orbitals brings, so the crystal may be unstable against one.", "The values with spin–orbit coupling rest on a further run, with no atom moved. All the others leave it out. In our tests on six compounds, our DFT code and VASP differed by 0.01 eV per atom on average in the coupling's effect on the formation energy.", "The hull is built from a list of measured and predicted phases of these elements, in the same method. Most of those were relaxed by a learned potential and then loosely by DFT, which in a few left the potential's cell as it was.", "In our tests the cohesive energies of 22 transition metals missed by 0.4 eV per atom on average, and a compound carries its elements' errors in proportion.", "The states at the Fermi level are averaged over about 0.1 eV.", "A label such as Au1 counts that element's sites, in the structure's order.", "The formation energy is relative to double hcp La, hcp Mg, fcc Au and hcp Zn.", "Our list of phases has no other structure of this formula, so none was compared."], "structure": {"cell": {"a": 4.221, "c": 11.734}, "sites": [["La", "2g", 0, 0.5, 0.2598], ["Mg", "1a", 0, 0, 0], ["Au", "1b", 0.5, 0.5, 0], ["Au", "2g", 0, 0.5, 0.6354], ["Zn", "1c", 0.5, 0.5, 0.5], ["Zn", "1d", 0, 0, 0.5], ["Zn", "2g", 0, 0.5, 0.8575]], "relaxed_in": "r²SCAN", "before_relaxation": {"source": "a calculated one from the Alexandria database", "space_group": "P-4m2", "cell": {"a": 4.232, "c": 11.946}, "sites": [["La", "2g", 0, 0.5, 0.2587], ["Mg", "1a", 0, 0, 0], ["Au", "1b", 0.5, 0.5, 0], ["Au", "2g", 0, 0.5, 0.6381], ["Zn", "1c", 0.5, 0.5, 0.5], ["Zn", "1d", 0, 0, 0.5], ["Zn", "2g", 0, 0.5, 0.8574]]}}, "values": {"formation_energy_eV_per_atom": -0.558, "energy_above_hull_meV_per_atom": 45, "cohesive_energy_eV_per_atom": 3.13, "band_gap_eV": 0.0, "states_at_fermi_level_per_eV_per_atom": 0.59, "unenhanced_sommerfeld_coefficient_mJ_per_K2_per_mol_of_atoms": 1.39, "density_g_per_cm3": 9.17, "volume_Å3_per_atom": 20.9, "magnetic_order": "none", "formation_energy_with_spin_orbit_eV_per_atom": -0.577, "band_gap_with_spin_orbit_eV": 0.0, "states_at_fermi_level_with_spin_orbit_per_eV_per_atom": 0.6, "dimensions_of_bonding": 3, "is_polar": false, "nearest_neighbours_Å": {"Au–Zn": 2.61, "Mg–Zn": 2.69, "La–Au": 3.23}, "neighbours": {"La": "6 Au (4 at 3.23 and 2 at 3.71 Å), 8 Zn (4 at 3.29 and 4 at 3.52 Å) and 2 Mg at 3.71 Å", "Mg": "4 Zn at 2.69 Å, 4 Au at 2.98 Å and 4 La at 3.71 Å", "Au1": "4 Zn at 2.69 Å, 4 Mg at 2.98 Å and 4 La at 3.71 Å", "Au2": "5 Zn (1 at 2.61 and 4 at 2.64 Å) and 4 La at 3.23 Å", "Zn1 and Zn2": "4 Au at 2.64 Å, 4 Zn at 2.98 Å and 4 La at 3.52 Å [distorted cuboctahedron]", "Zn3": "3 Au (1 at 2.61 and 2 at 2.69 Å), 2 Mg at 2.69 Å and 4 La at 3.29 Å"}, "lowest_mixture_of_other_formulas": [{"formula": "LaMgAu2Zn2", "space_group": "P-3m1", "share_of_atoms": 0.6, "formation_energy_eV_per_atom": -0.608, "structure_is_from": "Alexandria"}, {"formula": "La3Au4Zn2", "space_group": "C2/m", "share_of_atoms": 0.169, "formation_energy_eV_per_atom": -0.798, "structure_is_from": "OQMD"}, {"formula": "La3Zn22", "space_group": "I4_1/amd", "share_of_atoms": 0.156, "formation_energy_eV_per_atom": -0.314, "structure_is_from": "the Materials Project"}, {"formula": "LaAuZn", "space_group": "Pnma", "share_of_atoms": 0.075, "formation_energy_eV_per_atom": -0.725, "structure_is_by_analogy": true}], "energy_above_that_mixture_meV_per_atom": 45}, "notes_on_the_results": {"notes": ["No lower state came from starting with parallel or opposed spins."]}, "run_times": {"relaxation_and_ground_state": ["The learned potential PET-MAD, first guess at the structure, which DFT may not use (10 atoms): 15 s on 4 vCPUs (AMD EPYC).", "Our DFT code, r²SCAN single point, 9 runs: from 11 s (10 atoms, 144 k-points, light settings) to 48 s (20 atoms, 72 k-points, spin-polarised, light settings) on 4 vCPUs (AMD EPYC), summing to 4.1 min.", "Our DFT code, r²SCAN single point, 2 runs (20 atoms, 72 k-points, spin-polarised, light settings): 25 to 29 s each on 16 vCPUs (AMD EPYC).", "Our DFT code, r²SCAN relaxation (10 atoms, 196 k-points, 5 steps): 13 s on 16 vCPUs (AMD EPYC).", "Our DFT code, r²SCAN single point with band energies (10 atoms, 256 k-points, bands at 121 k-points): 16 s on 16 vCPUs (AMD EPYC).", "Our DFT code, r²SCAN single point with density of states (10 atoms, 147 k-points, 1,176-point k-mesh for the density of states): 15 s on 16 vCPUs (AMD EPYC).", "Our DFT code, r²SCAN+SOC single point with density of states (10 atoms, 147 k-points, 1,176-point k-mesh for the density of states): 43 s on 16 vCPUs (AMD EPYC).", "Together these used 55 vCPU-minutes."]}}